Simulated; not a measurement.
{"formula": "Sr8P5F", "space_group": "I-4", "property": "relaxed structure and formation energy", "method": {"name": "r²SCAN+rVV10", "program": "dft", "known_error": "On compounds with a large volume per atom in our tests, it missed measured formation enthalpies by 0.06 eV per atom and volumes by 1.7% on average. Its competing phases and elements may have used any of our builds. Put on one zero, their energies agreed within 0.13 meV per atom in nine of ten, but about one magnetic run in fifty ended in another state."}, "notes": ["The hull is built from a list of measured and predicted phases of these elements, in the same method. Most of those were relaxed by a learned potential and then loosely by DFT, which in a few left the potential's cell as it was.", "A label such as Sr1 counts that element's sites, in the structure's order.", "The formation energy is relative to fcc Sr (ferromagnetic in r²SCAN+rVV10, unlike the real metal; the moments lower that metal by about 8 meV per Sr atom), black P (measured enthalpies usually start from red P or else from white P, which lies higher) and F₂ molecules.", "Our list of phases has no other structure of this formula, so none was compared.", "The gap in r²SCAN+rVV10 is typically 20 to 30% too narrow, by our tests."], "caution": "Some of these results are doubtful; see the notes after them.", "structure": {"cell": {"a": 9.104, "c": 9.268}, "sites": [["Sr", "8g", 0.0632, 0.1873, 0.3035], ["Sr", "8g", 0.0734, 0.311, 0.9264], ["P", "2a", 0, 0, 0], ["P", "8g", 0.1309, 0.2501, 0.6169], ["F", "2c", 0, 0.5, 0.25]], "relaxed_in": "r²SCAN+rVV10", "before_relaxation": {"source": "a calculated one from the Alexandria database", "space_group": "I-4", "cell": {"a": 9.19, "c": 9.358}, "sites": [["Sr", "8g", 0.0616, 0.1888, 0.3061], ["Sr", "8g", 0.0712, 0.3081, 0.9239], ["P", "2a", 0, 0, 0], ["P", "8g", 0.1318, 0.2499, 0.6167], ["F", "2c", 0, 0.5, 0.25]]}}, "values": {"formation_energy_eV_per_atom": -1.559, "energy_above_hull_meV_per_atom": 49, "cohesive_energy_eV_per_atom": 4.0, "band_gap_eV": 1.33, "gap_is_direct": true, "least_direct_gap_eV": 1.33, "density_g_per_cm3": 3.78, "volume_Å3_per_atom": 27.43, "magnetic_order": "none", "dimensions_of_bonding": 3, "is_polar": false, "nearest_neighbours_Å": {"Sr–F": 2.95, "Sr–P": 2.97}, "neighbours": {"Sr1": "1 F at 2.95 Å and 5 P at 2.99 to 3.44 Å", "Sr2": "5 P at 2.97 to 3.35 Å, 1 Sr at 3.50 Å and 1 F at 3.52 Å", "P1": "8 Sr (4 at 2.99 and 4 at 3.34 Å)", "P2": "8 Sr at 2.97 to 3.44 Å", "F": "8 Sr (4 at 2.95 and 4 at 3.52 Å)"}, "lowest_mixture_of_other_formulas": [{"formula": "Sr5P3F", "space_group": "P6_3/mcm", "share_of_atoms": 0.643, "formation_energy_eV_per_atom": -1.795, "structure_is_by_analogy": true}, {"formula": "Sr3P2", "space_group": "I-42d", "share_of_atoms": 0.357, "formation_energy_eV_per_atom": -1.271, "structure_is_from": "the Materials Project"}], "energy_above_that_mixture_meV_per_atom": 49}, "notes_on_the_results": {"notes": ["A learned potential took the relaxation's first steps, and DFT finished it. Its relaxation looked for no distortion of lower symmetry, except any that an order of spins or orbitals brings. A separate calculation of its harmonic phonons, in the same method, gave an imaginary mode. That may mean that the crystal would distort at 0 K. These values are for the structure as given.", "Through its 5 P and 1 F, each Sr shares faces with 5 Sr, edges with 6 Sr, and corners with 15 Sr (Sr–P/F–Sr 130 to 161°).", "The relaxed crystal is itself among the listed phases, one from Alexandria.", "No moments survive from a start with parallel spins.", "The band gap is direct, at Γ."]}, "run_times": {"relaxation_and_ground_state": ["The learned potential PET-MAD, first guess at the structure, which DFT may not use (14 atoms): 14 s on 4 vCPUs (Intel Xeon).", "r²SCAN+rVV10 single point, 2 runs (14 atoms): 25 s (96 k-points) and 26 s (3×3×3 k-mesh, spin-polarised) on 4 vCPUs (Intel Xeon).", "r²SCAN+rVV10 relaxation (14 atoms, 3×3×3 k-mesh, 5 steps): 21 s on 4 vCPUs (AMD EPYC 7R43).", "r²SCAN+rVV10 single point with band energies, 2 runs (14 atoms, 3×3×3 k-mesh): 4 s (bands at 3 k-points) and 33 s (bands at 44 k-points) on 4 vCPUs.", "Together these used 8.2 vCPU-minutes."]}}